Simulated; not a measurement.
{"formula": "C26H24Cd2N6O14", "space_group": "P-1", "property": "Bader charges", "method": {"name": "r²SCAN+rVV10, with Bader's analysis of the density", "program": "our DFT code", "known_error": "In our tests on over 100 crystals, our DFT code's and VASP's mean charges of an element differed by 0.01 e in the median, and by about 0.3 e at most, in perchlorates, where our DFT code's match a calculation with all the electrons."}, "notes": ["Sites are numbered by element in the order of the structure's list, and are given only where an element's atoms differ by 0.05 e or more.", "A Bader charge is not an oxidation state: in a salt it's usually smaller, and in an alloy it also counts how the atoms share the space.", "Our own script averages the atoms' charges, and gives any maximum of the density on a bond between two like atoms of a non-metal or metalloid to those atoms.", "The remaining notes are on the crystal's structure and ground state.", "The gap in r²SCAN+rVV10 is typically 20 to 30% too narrow, by our tests."], "structure": {"cell": {"a": 8.387, "b": 9.712, "c": 10.423, "alpha": 94.1, "beta": 103.42, "gamma": 112.46}, "sites": [["N", "2i", 0.0488, 0.0719, 0.2498], ["N", "2i", 0.1863, 0.017, 0.9267], ["N", "2i", 0.1725, 0.4759, 0.8483], ["H", "2i", 0.1011, 0.8385, 0.0383], ["H", "2i", 0.1716, 0.1401, 0.7656], ["H", "2i", 0.1811, 0.6869, 0.2454], ["H", "2i", 0.1954, 0.2764, 0.1856], ["H", "2i", 0.2565, 0.7049, 0.715], ["H", "2i", 0.2761, 0.4236, 0.5431], ["H", "2i", 0.354, 0.1071, 0.119], ["H", "2i", 0.3823, 0.2334, 1.0035], ["H", "2i", 0.3628, 0.8367, 0.9422], ["H", "2i", 0.421, 0.911, 0.3437], ["H", "2i", 0.4815, 0.9064, 0.1124], ["H", "2i", 0.4685, 0.9208, 0.6411], ["Cd", "2i", 0.2341, 0.0799, 0.4442], ["C", "2i", 0.0046, 0.3402, 0.4169], ["C", "2i", 0.0472, 0.5068, 0.7432], ["C", "2i", 0.0594, 0.7985, 0.5227], ["C", "2i", 0.0711, 0.8811, 0.9473], ["C", "2i", 0.0749, 0.1733, 0.163], ["C", "2i", 0.1103, 0.0413, 0.8073], ["C", "2i", 0.1145, 0.6317, 0.6837], ["C", "2i", 0.1335, 0.5914, 0.2949], ["C", "2i", 0.1847, 0.4414, 0.4608], ["C", "2i", 0.2496, 0.5671, 0.4007], ["C", "2i", 0.3611, 0.118, 0.0168], ["C", "2i", 0.4406, 0.6797, 0.4556], ["C", "2i", 0.4889, 0.9204, 0.0103], ["O", "2i", 0.0555, 0.1659, 0.5516], ["O", "2i", 0.1096, 0.3723, 0.9076], ["O", "2i", 0.2267, 0.8772, 0.5492], ["O", "2i", 0.3332, 0.5542, 0.8707], ["O", "2i", 0.4073, 0.0048, 0.3269], ["O", "2i", 0.4704, 0.3233, 0.4313], ["O", "2i", 0.5041, 0.7788, 0.3855]], "relaxed_in": "r²SCAN+rVV10", "starting_structure": "a measured one from the Crystallography Open Database"}, "values": {"mean_charges_e": {"N": -0.76, "H": 0.18, "Cd": 1.37, "C": 0.46, "O": -1.03}, "charges_of_unlike_sites_e": {"N1": -1.32, "N2": -1.35, "N3": 0.38, "H1": 0.13, "H2": 0.16, "H3": 0.12, "H4": 0.11, "H5": 0.13, "H6": 0.13, "H7": 0.08, "H8": 0.08, "H9": 0.01, "H10": 0.63, "H11": 0.02, "H12": 0.62, "C1": 0.01, "C2": 0.22, "C3": 1.71, "C4": 0.37, "C5": 0.44, "C6": 1.07, "C7": 0.01, "C8": 0.01, "C9": -0.01, "C10": 0.02, "C11": 0.35, "C12": 1.72, "C13": 0.02, "O1": -1.27, "O2": -0.5, "O3": -1.26, "O4": -0.47, "O5": -1.24, "O6": -1.24, "O7": -1.26}, "mean_basin_volumes_Å3": {"N": 10.6, "H": 5.6, "Cd": 15.2, "C": 8.7, "O": 17.0}}, "ground_state": {"method": "r²SCAN+rVV10", "program": "our DFT code", "energy_above_hull_meV_per_atom": 271, "magnetic_order": "none"}, "notes_on_the_results": {"notes": ["The basins leave out 8% of the cell, where the density is under 0.001 electrons per bohr³.", "The remaining notes are on the crystal's structure and ground state.", "Its volume ends 5% smaller than in the measured structure from which it began. The calculation leaves out thermal and zero-point expansion."]}, "run_times": {"this_property": ["Our DFT code, r²SCAN+rVV10 single point with Bader charges (72 atoms, 60 k-points): 61 s on 16 vCPUs (AMD EPYC)."]}}